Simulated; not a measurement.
{"formula": "La3Ag4In7", "space_group": "C2/m", "property": "relaxed structure and formation energy", "method": {"name": "r²SCAN", "program": "dft", "known_error": "On alloys and other crystals with few anions or none in our tests, it missed measured formation enthalpies by 0.05 eV per atom and volumes by 1.5% on average. Its competing phases and elements may have used any of our builds. Put on one zero, their energies agreed within 0.13 meV per atom in nine of ten, but about one magnetic run in fifty ended in another state."}, "notes": ["A learned potential took the relaxation's first steps, and DFT finished it. No distortion of lower symmetry was looked for, except any that an order of spins or orbitals brings, so the crystal may be unstable against one.", "The hull is built from a list of measured and predicted phases of these elements, in the same method. Most of those were relaxed by a learned potential and then loosely by DFT, which in a few left the potential's cell as it was.", "In our tests the cohesive energies of 22 transition metals missed by 0.4 eV per atom on average, and a compound carries its elements' errors in proportion.", "The states at the Fermi level are averaged over about 0.1 eV.", "A label such as La1 counts that element's sites, in the structure's order.", "The formation energy is relative to double hcp La, fcc Ag and tetragonal In.", "Our list of phases has no other structure of this formula, so none was compared."], "values": {"formation_energy_eV_per_atom": -0.469, "energy_above_hull_meV_per_atom": 0, "cohesive_energy_eV_per_atom": 3.33, "band_gap_eV": 0.0, "states_at_fermi_level_per_eV_per_atom": 0.44, "unenhanced_sommerfeld_coefficient_mJ_per_K2_per_mol_of_atoms": 1.03, "density_g_per_cm3": 7.92, "volume_Å3_per_atom": 24.74, "magnetic_order": "none", "dimensions_of_bonding": 3, "is_polar": false, "nearest_neighbours_Å": {"Ag–In": 2.74, "La–In": 3.37, "La–Ag": 3.38}, "neighbours": {"La1": "6 Ag at 3.47 Å and 10 In (2 at 3.60, 4 at 3.62 and 4 at 3.85 Å)", "La2": "10 In at 3.37 to 3.84 Å and 5 Ag (2 at 3.38, 2 at 3.46 and 1 at 3.81 Å)", "Ag1": "6 In at 2.83 to 3.04 Å and 4 La (2 at 3.38, 1 at 3.47 and 1 at 3.81 Å)", "Ag2": "5 In at 2.74 to 2.87 Å and 4 La (2 at 3.46 and 2 at 3.47 Å)", "In1": "2 Ag at 3.04 Å, 6 In at 3.24 Å and 4 La at 3.53 Å [cuboctahedron]", "In2": "3 Ag (2 at 2.81 and 1 at 2.87 Å), 5 In (2 at 3.19, 1 at 3.24 and 2 at 3.57 Å) and 4 La (2 at 3.43, 1 at 3.60 and 1 at 3.61 Å)", "In3": "4 Ag (1 at 2.74, 2 at 2.83 and 1 at 2.87 Å), 1 In at 2.89 Å and 5 La (2 at 3.37, 2 at 3.62 and 1 at 3.84 Å)", "In4": "3 Ag (1 at 2.77 and 2 at 3.02 Å), 5 In (1 at 2.89, 2 at 3.19 and 2 at 3.24 Å) and 4 La (1 at 3.43, 1 at 3.49 and 2 at 3.85 Å)"}, "lowest_mixture_of_other_formulas": [{"formula": "La3Ag3In8", "space_group": "Immm", "share_of_atoms": 0.667, "formation_energy_eV_per_atom": -0.489, "structure_is_from": "Alexandria"}, {"formula": "La3Ag6In5", "space_group": "Immm", "share_of_atoms": 0.333, "formation_energy_eV_per_atom": -0.419, "structure_is_by_analogy": true}], "energy_above_that_mixture_meV_per_atom": -4}, "structure": {"cell": {"a": 17.468, "b": 4.688, "c": 10.565, "beta": 126.81}, "sites": [["La", "2a", 0, 0, 0], ["La", "4i", 0.3115, 0, 0.3083], ["Ag", "4i", 0.1355, 0, 0.8588], ["Ag", "4i", 0.3439, 0, 0.7194], ["In", "2c", 0, 0, 0.5], ["In", "4i", 0.1551, 0, 0.4257], ["In", "4i", 0.3302, 0, 0.9645], ["In", "4i", 0.4996, 0, 0.7111]], "relaxed_in": "r²SCAN", "before_relaxation": {"source": "a calculated one from the Alexandria database", "space_group": "C2/m", "cell": {"a": 17.518, "b": 4.756, "c": 10.555, "beta": 126.76}, "sites": [["La", "2a", 0, 0, 0], ["La", "4i", 0.3102, 0, 0.307], ["Ag", "4i", 0.134, 0, 0.8577], ["Ag", "4i", 0.3443, 0, 0.7206], ["In", "2c", 0, 0, 0.5], ["In", "4i", 0.1547, 0, 0.4247], ["In", "4i", 0.3295, 0, 0.9651], ["In", "4i", 0.4993, 0, 0.7076]]}}, "notes_on_the_results": {"notes": ["The relaxed crystal is itself among the listed phases, one from Alexandria.", "No lower state came from starting with parallel spins."]}, "run_times": {"relaxation_and_ground_state": ["The learned potential PET-MAD, first guess at the structure, which DFT may not use (14 atoms): 13 s on 4 vCPUs (AMD EPYC).", "r²SCAN single point, 5 runs (14 atoms): from 17 s (96 k-points, light settings) to 1.8 min (288 k-points) on 4 vCPUs, summing to 3.5 min.", "r²SCAN relaxation (14 atoms, 135 k-points, 5 steps): 35 s on 4 vCPUs (AMD EPYC 9R45).", "r²SCAN single point with band energies (14 atoms, 135 k-points, bands at 218 k-points): 87 s on 4 vCPUs (Intel Xeon 6975P-C).", "Together these used 23 vCPU-minutes."]}}